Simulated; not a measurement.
{"formula": "GeSi", "space_group": "F-43m", "property": "a dopant's or impurity's charge states, levels and formation energy", "of": {"defect": "Sn on Si's site"}, "series": ["Guests on Si's site in GeSi (F-43m)", "Sn on Si's site in different crystals"], "results": {"r²SCAN": {"method": {"name": "r²SCAN supercell at one k-point, searched from several starting structures in PBEsol, corrected for its size, and set against HSE06's band edges, with the energies of the states that are stable or nearly so from a larger supercell of 128 atoms at four k-points", "program": "VASP 6.6.1 for the supercells and the alignment of the band edges, and our DFT code for the host's permittivities, gap in HSE06 and competing phases, with our own scripts for the search, the relaxations and the size correction", "known_error": "As it's run here, against 16 measured levels of s and p elements on a site (12 in Si or Ge), this method was 0.09 eV off on average, or 7% of the gap (34% at worst), where guessing mid-gap is 31% off. That passed our mark. It gave no value for 2 more. The tests of the method as it's run here weren't blind: the calculation, and our rules for which values count, were refined after results on those cases had been seen, though nothing was fitted to them. Formation energies were checked only for 8 interstitial 3d metals in Si, and were 0.43 eV (16%) from measured ones on average, and mostly too low.", "formation_energies": "They are VASP's, all shifted by under 0.01 eV, which is our DFT code's difference from it on single points at a charge of 0, each with its own elements. That is because VASP's PAW files here are lighter."}, "values": {"host_band_gap_in_HSE06_eV": 1.09, "stable_charges": [0], "transition_levels": [], "formation_energy_with_fermi_level_at_valence_band_top_eV": {"0": 0.39}, "formation_energy_with_fermi_level_in_mid_gap_eV": 0.39, "growth_for_these_energies": {"favours_the_defect": "most", "chemical_potentials_from_elements_at_0_K_eV": {"Sn": 0.0, "Si": 0.0}, "in_equilibrium_with": ["the phases into which the crystal would decompose, in its place", "elemental Si", "elemental Sn"]}}, "bader_charges": {"method": "Bader's partition of r²SCAN's density in our DFT code, on VASP's structures and spins, in units of e. They are usually much smaller than formal charges.", "by_the_cell's_charge": {"0": {"guest": 0.34, "atom_that_it_replaces": 0.34, "nearest_neighbours": [{"element": "Ge", "count": 4, "mean_charge": -0.41, "in_the_perfect_crystal": -0.34}]}}}, "second_code": {"method": "Our DFT code repeated the stable states in r²SCAN as single points on VASP's structures and spins, with its own PAW files and its own energies of the elements. It then searched each for a lower electronic state, with the spin free and the atoms held. The structures, the band edges, any change in a larger supercell and any hydrogen-like estimate are taken from the first calculation, so those aren't checked.", "formation_energy_from_the_elements_in_mid_gap": {"VASP_eV": 0.39, "dft_eV": 0.39, "difference_as_percent": 0.0}, "search_by_charge": {"0": "It found no state more than 0.05 eV lower."}}}, "HSE06": {"method": {"name": "HSE06 supercell at one k-point, with the atoms relaxed from where r²SCAN left them after a search in PBEsol, and corrected for its size, with r²SCAN's changes of energy in a larger supercell of 128 atoms at four k-points", "program": "Our DFT code, after the semilocal runs in VASP 6.6.1, with our own scripts for the search, the relaxations and the size correction", "known_error": "As it's run here, against 18 measured levels of s and p elements on a site (13 in Si or Ge), this method was 0.08 eV off on average, or 9% of the gap (36% at worst), and mostly too high, where guessing mid-gap is 32% off. That passed our mark. The tests of the method as it's run here weren't blind: the calculation, and our rules for which values count, were refined after results on those cases had been seen, though nothing was fitted to them."}, "values": {"host_band_gap_eV": 1.09, "stable_charges": [0], "transition_levels": []}}, "DD-RSH-CAM": {"method": {"name": "DD-RSH-CAM supercell at one k-point, with the atoms relaxed from where r²SCAN left them after a search in PBEsol, and corrected for its size, with r²SCAN's changes of energy in a larger supercell of 128 atoms at four k-points", "program": "Our DFT code, after the semilocal runs in VASP 6.6.1, with our own scripts for the search, the relaxations and the size correction", "known_error": "As it's run here, against 16 measured levels of s and p elements on a site (13 in Si or Ge), this method was 0.10 eV off on average, or 10% of the gap (42% at worst), and mostly too high, where guessing mid-gap is 31% off. That passed our mark. It gave no value for 2 more. The tests of the method as it's run here weren't blind: the calculation, and our rules for which values count, were refined after results on those cases had been seen, though nothing was fitted to them."}, "values": {"host_band_gap_eV": 1.01, "stable_charges": [0], "transition_levels": []}}}, "agreement": "The functionals r²SCAN, HSE06 and DD-RSH-CAM agree that this defect stays neutral, with no donor or acceptor level. These results aren't independent: the hybrids start from r²SCAN's structures and spins, or from each other's, and try no other charge, and r²SCAN takes HSE06's band edges.", "formation_energy_from_the_elements_in_mid_gap": {"about": "The guest comes from its element at 0 K, and any atom that it replaces returns to its own, so no compound limits their chemical potentials. The Fermi level is in the middle of HSE06's gap, and each method has its own lowest charge there. The elements have r²SCAN's structures and magnetic orders in each method, but for weak moments and moves worth under 0.05 eV, and any change that r²SCAN found in a larger supercell is added in each. Unless it's noted otherwise, the r²SCAN and rev-vdW-DF2 values are VASP's, shifted by our DFT code's difference from it on single points in r²SCAN. The HSE06 value comes from the same code and supercells as its levels, with no dispersion forces. The rev-vdW-DF2 value comes from single points in VASP on r²SCAN's structures and spins, at each charge within 0.5 eV of the lowest in r²SCAN. HSE06's and rev-vdW-DF2's formation energies haven't been checked against measurements.", "r²SCAN": {"program": "VASP, shifted towards our DFT code", "charge": 0, "energy_eV": 0.39}, "HSE06": {"program": "our DFT code", "charge": 0, "energy_eV": 0.4, "by_charge_with_fermi_level_at_valence_band_top_eV": {"0": 0.4}}, "rev-vdW-DF2": {"program": "VASP, shifted towards our DFT code", "charge": 0, "energy_eV": 0.48}, "agreement": {"on_the_sign": "they agree", "spread_eV": 0.09, "spread_as_percent_of_the_mean_size": 21}}, "explaining_quantities": {"about": "These are for the first supercell, and the charges that came out stable, except those whose energy is only an estimate. Each functional relaxes from the last one's structure, and stops once it's predicted to gain under 8 meV more (16 in r²SCAN, after its first step), so distances may be a few hundredths of an Å off its own minimum, or still the last one's. One k-point can split bonds that should be equal, by as much as 6% for a soft centre in a narrow gap, and so a splitting of that size doesn't show a real distortion. A guest's move off its site may be false too. Orbitals are Kohn–Sham ones at the supercell's one k-point, which misses the band edges, and count from that functional's own valence-band top with no correction for the cell's charge, so they aren't transition levels. The nearest atoms needn't all be bonded.", "host_band_edges_on_r²SCAN's_structure_with_the_mean_potentials_aligned": {"r²SCAN": {"valence_band_top_eV": 0.0, "conduction_band_bottom_eV": 0.78}, "HSE06": {"valence_band_top_eV": -0.21, "conduction_band_bottom_eV": 0.89}}, "host_static_permittivity_in_r²SCAN_principal_values": [13.0, 13.0, 13.0], "r²SCAN": {"moments_and_shares": "within VASP's atomic spheres", "nearest_atoms_of_the_replaced_atom_Å": {"Ge": [2.4, 2.4, 2.41, 2.4]}, "by_charge": {"0": {"no_atom_moved_in_this_functional": true, "nearest_atoms_Å": {"Ge": [2.56, 2.55, 2.56, 2.56]}, "guest_off_its_site_Å": 0.03, "largest_move_of_a_host_atom_Å": 0.18, "the_cell's_moment_μB": 0, "highest_filled_orbital": {"eV": -0.13, "percent_on_the_guest": 5}, "lowest_empty_orbital": {"eV": 1.2, "percent_on_the_guest": 2}}}}, "HSE06": {"moments_and_shares": "Hirshfeld's and Voronoi's, in our DFT code", "nearest_atoms_of_the_replaced_atom_Å": {"Ge": [2.4, 2.4, 2.41, 2.4]}, "by_charge": {"0": {"no_atom_moved_in_this_functional": true, "nearest_atoms_Å": {"Ge": [2.56, 2.55, 2.56, 2.56]}, "guest_off_its_site_Å": 0.03, "largest_move_of_a_host_atom_Å": 0.18, "the_cell's_moment_μB": 0, "highest_filled_orbital": {"eV": -0.21, "percent_on_the_guest": 4}, "lowest_empty_orbital": {"eV": 1.55, "percent_on_the_guest": 1}}}}, "DD-RSH-CAM": {"moments_and_shares": "Hirshfeld's and Voronoi's, in our DFT code", "nearest_atoms_of_the_replaced_atom_Å": {"Ge": [2.4, 2.4, 2.41, 2.4]}, "by_charge": {"0": {"no_atom_moved_in_this_functional": true, "nearest_atoms_Å": {"Ge": [2.56, 2.55, 2.56, 2.56]}, "guest_off_its_site_Å": 0.03, "largest_move_of_a_host_atom_Å": 0.18, "the_cell's_moment_μB": 0, "highest_filled_orbital": {"eV": -0.18, "percent_on_the_guest": 4}, "lowest_empty_orbital": {"eV": 1.44, "percent_on_the_guest": 1}}}}}, "structure": {"host": {"relaxed_in": "r²SCAN", "relaxed_by": "our DFT code", "cell": {"a": 5.547}, "sites": [["Ge", "4a", 0, 0, 0], ["Si", "4c", 0.25, 0.25, 0.25]], "starting_structure": "a calculated one from the Materials Project"}, "defect_in_r²SCAN": {"supercell_vectors_Å": [[-8.32, 0.0, 8.32], [0.0, 8.32, 8.32], [-8.32, 8.32, 0.0]], "the_16_nearest_atoms_from_the_guest_by_charge_Å": {"0": [["Ge", -1.47, 1.5, 1.46], ["Ge", 1.46, 1.5, -1.47], ["Ge", 1.49, -1.46, 1.49], ["Ge", -1.49, -1.46, -1.49], ["Si", 2.79, -2.76, 0.0], ["Si", -0.01, -2.76, -2.8], ["Si", 0.0, -2.76, 2.8], ["Si", -2.8, -2.77, -0.01], ["Si", 2.79, 0.04, 2.79], ["Si", 2.79, 0.04, -2.79], ["Si", -2.79, 0.04, 2.79], ["Si", -2.8, 0.04, -2.79], ["Si", 2.78, 2.82, 0.0], ["Si", 0.0, 2.82, 2.79], ["Si", -2.79, 2.82, -0.01], ["Si", -0.01, 2.82, -2.79]]}}}, "notes": {"on all the methods": ["Charges from +2 to −2 were calculated, in a supercell of 54 atoms whose images lie 11.8 Å apart. There, at one mean-value k-point, away from Γ, VASP relaxed 19 defect structures with PBEsol, and then, with r²SCAN, the best at each charge that the defect held. A relaxation stops, often at its first step in the second functional, once it is predicted to gain under 4 meV more in the first or 8 meV in the second (16 after its first step), and that gain is counted. One that runs out of steps may have up to 50 meV left. The size correction (after Kumagai and Oba) uses a static permittivity of 13.0. Of the structures in PBEsol, 4 began from random distortions, at a charge of 0. Where PBEsol left other forms near the best there, the lowest few were relaxed in r²SCAN too. That stage found no clearly lower state that is counted.", "At a charge of 0, it has 4 Ge at 2.56 Å, where Si had 4 Ge at 2.40 Å.", "An electron that might trap itself beside it wasn't sought.", "Only the nearest neighbours are listed, so longer bonds may be left out.", "Every value leaves out spin–orbit coupling, which in r²SCAN narrows the host's gap by 0.06 eV (7%).", "The host was relaxed with its symmetry kept. On a coarser k-mesh that both codes took, VASP's gap with the supercell's PAW files differs from our DFT code's in HSE06 by +0.009 eV (+0.9%), and in DD-RSH-CAM by +0.058 eV (+5.8%). The conduction-band bottom is set by our DFT code's gap, so depths below it from VASP's cells would change by as much against VASP's own.", "DD-RSH-CAM's share of exact exchange comes from the electronic permittivity in r²SCAN, and wasn't made self-consistent. Fitted to the screening in the random-phase approximation on r²SCAN's bands, its inverse range is 1.22 Å⁻¹.", "The search can still miss a lower structure. In 91 settled defects of a random sample, twelve further random starting structures at each charge that they held lowered the least energy at some Fermi level by over 0.1 eV in 11, in r²SCAN's first supercell. The median of those falls was 0.4 eV (17% of the gap), and the largest 1.9 eV. Counting unstable charges too, 27 of 424 states fell by over 0.1 eV. This record's values include no such further random structures.", "To scale any error here, 0.1 eV is 9.1% of this crystal's gap in HSE06. The tests and other runs of ours that the methods' notes cite mostly used earlier builds of the programs."], "on r²SCAN": ["Aligned by the mean electrostatic potential, HSE06's valence-band top lies 0.21 eV below r²SCAN's, and its conduction-band bottom 0.11 eV above r²SCAN's, whose gap is 0.78 eV with the supercell's settings. Unless it is said below, a deep level stays put while those edges move, so its depth changes by that edge's shift.", "With r²SCAN, VASP also relaxed the states that are stable or nearly so in a larger supercell, of 128 atoms whose images lie 15.7 Å apart, and corrected them likewise. That changed their energies by −0.05 eV at 0. In that cell they and the perfect crystal were last relaxed with four k-points in place of one, which by itself changed their energies by up to 0.01 eV. The results include those changes, while the structures are the first cell's. Any other charge takes the change of the nearest one that was repeated. Counting from the valence-band top, the first cell alone gave no level in the gap.", "The defect is neutral at every Fermi level, with no level in the gap.", "These energies put the crystal 14 meV per atom above its competing phases of other formulas, which is within the functional's error, so it is taken as level with them, which narrows the chemical potentials' range or fixes them.", "The chemical potentials rest on energies at 0 K in r²SCAN, by our DFT code, of the elements, the host and any competing phases, each relaxed within its symmetry and searched for lower magnetic states in small cells. Those phases were picked from lists of known and predicted crystals by earlier calculations and learned potentials' estimates, so one may have been missed. Unmeasured cells that seem to be only the host with a little of the guest weren't counted."], "on HSE06": ["Our DFT code then relaxed the perfect cell and one of the defect's structures in HSE06, on the same lattice. The perfect cell's atoms hardly moved. The valence-band top is the perfect cell's highest level, moved by HSE06's step from its k-point to the true top, and the gap of 1.1 eV is HSE06's by our DFT code.", "At each structure's end our DFT code searched for a lower electronic state, with the net spin free. The atoms were held in that search, so it can miss a state that is lower only once they have moved. For the states that count it found none more than 0.03 eV lower.", "With r²SCAN, VASP also relaxed the states that are stable or nearly so in a larger supercell, of 128 atoms whose images lie 15.7 Å apart, and corrected them likewise. That changed their energies by −0.05 eV at 0. In that cell they and the perfect crystal were last relaxed with four k-points in place of one, which by itself changed their energies by up to 0.01 eV. HSE06 wasn't run in that cell, and its energies at those charges are given the same changes. Any other charge takes the change of the nearest one that was repeated.", "The defect is neutral at every Fermi level, with no level found in the gap. No positive state was found to be stable in the gap. No negative state was found to be stable in the gap.", "Counting from the valence-band top, the study from r²SCAN's energies, in the same gap, has no level in the gap.", "The defect's own relaxation in HSE06 gained 0.00 eV at 0."], "on DD-RSH-CAM": ["Our DFT code then relaxed the perfect cell and one of the defect's structures in DD-RSH-CAM, on the same lattice. The perfect cell's atoms hardly moved. The valence-band top is the perfect cell's highest level, moved by DD-RSH-CAM's step from its k-point to the true top, and the gap of 1.0 eV is DD-RSH-CAM's by our DFT code. DD-RSH-CAM's share of exact exchange falls from 100% at short range to 8% at long range, which is the inverse of the crystal's electronic permittivity, and is half way between at 0.4 Å.", "At each structure's end our DFT code searched for a lower electronic state, with the net spin free. The atoms were held in that search, so it can miss a state that is lower only once they have moved. For the states that count it found none more than 0.03 eV lower.", "With r²SCAN, VASP also relaxed the states that are stable or nearly so in a larger supercell, of 128 atoms whose images lie 15.7 Å apart, and corrected them likewise. That changed their energies by −0.05 eV at 0. In that cell they and the perfect crystal were last relaxed with four k-points in place of one, which by itself changed their energies by up to 0.01 eV. DD-RSH-CAM wasn't run in that cell, and its energies at those charges are given the same changes. Any other charge takes the change of the nearest one that was repeated.", "The defect is neutral at every Fermi level, with no level found in the gap. No positive state was found to be stable in the gap. No negative state was found to be stable in the gap.", "Counting from the valence-band top, the study from r²SCAN's energies, in HSE06's gap of 1.1 eV, has no level in the gap.", "The defect's own relaxation in DD-RSH-CAM gained 0.00 eV at 0."]}, "run_times": ["HSE06 single point, with a search for lower states, in our DFT code (54 atoms): 113 s on 8 vCPUs (AMD EPYC).", "HSE06 relaxation, with a search for lower states, in our DFT code, 2 runs (54 atoms): 66 to 119 s each on 8 vCPUs (AMD EPYC).", "HSE06 band edges of the host in our DFT code (2 atoms): 5 s on 16 vCPUs (AMD EPYC).", "DD-RSH-CAM single point, with a search for lower states, in our DFT code (54 atoms): 104 s on 8 vCPUs (AMD EPYC).", "DD-RSH-CAM relaxation, with a search for lower states, in our DFT code, 2 runs (54 atoms): 64 to 192 s each on 8 vCPUs (AMD EPYC, Intel Xeon).", "DD-RSH-CAM band edges of the host in our DFT code (2 atoms): 7 s on 16 vCPUs (AMD EPYC).", "HSE06 single point of a reference in our DFT code, 2 runs (2 atoms): 7 to 12 s each on 8 vCPUs (AMD EPYC).", "r²SCAN single point, with a search for lower states, in our DFT code, 2 runs (54 atoms): 35 to 50 s each on 8 vCPUs (AMD EPYC).", "r²SCAN single point of a reference in our DFT code, 2 runs (2 atoms): 2 to 5 s each on 8 vCPUs (AMD EPYC)."]}